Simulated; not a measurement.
{"formula": "Sc5Rh4Cu", "space_group": "P4/mmm", "property": "Bader charges", "method": {"name": "r²SCAN, with Bader's analysis of the density", "program": "our DFT code", "known_error": "In our tests on over 100 crystals, our DFT code's and VASP's mean charges of an element differed by 0.01 e in the median, and by about 0.3 e at most, in perchlorates, where our DFT code's match a calculation with all the electrons."}, "notes": ["Sites are numbered by element in the order of the structure's list, and are given only where an element's atoms differ by 0.05 e or more.", "A Bader charge is not an oxidation state: in a salt it's usually smaller, and in an alloy it also counts how the atoms share the space.", "Our own script averages the atoms' charges, and gives any maximum of the density on a bond between two like atoms of a non-metal or metalloid to those atoms.", "Electrons between the atoms, as in an electride, count as an atom's unless the density has a maximum there."], "structure": {"cell": {"a": 3.186, "c": 16.396}, "sites": [["Sc", "1a", 0, 0, 0], ["Sc", "2g", 0, 0, 0.1987], ["Sc", "2g", 0, 0, 0.398], ["Rh", "2h", 0.5, 0.5, 0.0992], ["Rh", "2h", 0.5, 0.5, 0.2985], ["Cu", "1d", 0.5, 0.5, 0.5]], "relaxed_in": "r²SCAN", "starting_structure": "a calculated one from the Open Quantum Materials Database"}, "values": {"mean_charges_e": {"Sc": 1.56, "Rh": -1.62, "Cu": -1.32}, "charges_of_unlike_sites_e": {"Rh1": -1.59, "Rh2": -1.66}, "mean_basin_volumes_Å3": {"Sc": 10.4, "Rh": 23.3, "Cu": 21.2}}, "ground_state": {"method": "r²SCAN", "program": "our DFT code", "energy_above_hull_meV_per_atom": 4, "magnetic_order": "none"}, "run_times": {"this_property": ["Our DFT code, r²SCAN single point with Bader charges (10 atoms, 512 k-points): 17 s on 4 vCPUs (AMD EPYC)."]}}